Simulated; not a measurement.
{"title": "H• breaking the Ge–Si dimer bond of (*Si)₂(*SiCl)GeCl, from the Ge side, on Si₀.₅Ge₀.₅(100)-(2×1), with one Cl on each dimer atom, at site 2", "sort": "a radical's attack on a dimer bond", "process": "chemical etching, by neutral molecules or atoms in a vacuum, with no ions, light or solvent", "equation": "(*Si)₂(*SiCl)GeCl + H(g) → (*Si)₂GeHCl + *SiCl•", "notation": "A star marks an atom that is bound to the rest of the solid, a dot a dangling bond, and (g) one molecule or atom in the gas.", "surface": "Si₀.₅Ge₀.₅(100)-(2×1), with one Cl on each dimer atom.", "molecules": ["H, hydrogen atom"], "series": [{"series": "A radical breaks one of a surface atom's bonds (the surface: Si₀.₅Ge₀.₅(100)-(2×1), with one Cl on each dimer atom; the site: 2; the bond: to *SiCl (a dimer bond); the atom's end groups: Cl; the atom's bonds to the solid: 3; the atom that the radical attacks: the reacting one)", "what_changes": "the etchant", "here": "H"}, {"series": "A radical breaks one of a surface atom's bonds (the etchant: H; the surface: Si₀.₅Ge₀.₅(100)-(2×1), with one Cl on each dimer atom; the site: 2; the atom's end groups: Cl; the atom's bonds to the solid: 3; the atom that the radical attacks: the reacting one; the kind of bond: one to the solid)", "what_changes": "the bond", "here": "to *SiCl (a dimer bond)"}, {"series": "A radical breaks one of a surface atom's bonds (the etchant: H; the atom's end groups: Cl; the atom's bonds to the solid: 3; the atom that the radical attacks: the reacting one; the kind of bond: one to the solid)", "what_changes": "the surface and its site, and where an atom has unlike bonds the one that breaks", "here": "Si₀.₅Ge₀.₅(100)-(2×1), with one Cl on each dimer atom; site 2; (*Si)₂(*SiCl)GeCl; bond to *SiCl (a dimer bond)"}, {"series": "A radical breaks one of a surface atom's bonds (the etchant: H; the surface: Si₀.₅Ge₀.₅(100)-(2×1), with one Cl on each dimer atom; the site: 2; the atom's end groups at first: Cl; the atom that the radical attacks: the reacting one; the kind of bond: one to the solid; the earlier steps' gas: Cl₂)", "what_changes": "the number of earlier steps on that atom, and where an atom has unlike bonds the one that breaks", "here": "0, (*Si)₂(*SiCl)GeCl, bond to *SiCl (a dimer bond)"}, {"series": "A radical breaks one of a surface atom's bonds (the etchant: H; the surface: Si₀.₅Ge₀.₅(100)-(2×1), with one X on each dimer atom; the site: atom 50, (*Si)₂(*SiX)GeX; the bond: to *SiX (a dimer bond); the atom's end groups: X; the atom's bonds to the solid: 3; the atom that the radical attacks: the reacting one)", "what_changes": "the halogen X", "here": "Cl"}], "method": {"slab": "The slab was cut from the bulk crystal, with 7 atomic layers and an H-capped back. The lowest 2 layers and their H are held. For this record DFT relaxed all but the 32 held atoms of the slab's 80 (Ge₂₈Si₂₈H₁₆Cl₈), in a periodic cell of 11.07 by 11.07 Å at 90° (1.22 nm²) that is 25 Å high.", "dft": "Plane-wave PAW DFT, with a cutoff of 510 eV (around which the plane waves fade out), a 2×2 mesh of k-points shifted from Γ by 0.5 and 0.5 of a step, Gaussian smearing of 0.01 eV and a dipole correction. Each gas is one molecule in a box, at the same cutoff. Structures were converged on r²SCAN+rVV10's own forces, to 0.03 eV/Å unless a doubt says otherwise, by our optimiser, in which a learned potential only chooses the next point. Each energy is then a single point with a search for lower electronic states, magnetic ones included. The values in HSE06-D3(BJ), rev-vdW-DF2 and RPBE are such single points on r²SCAN+rVV10's structures, and not those methods' own minima or saddles. RPBE has no dispersion term, so can put a state that dispersion binds, as it does a large adsorbed molecule, far too high.", "search": "Paths were searched with the potential PET-MAD (PET-MAD-S 1.6, learned from r²SCAN without spin), with D3(BJ) added. From 1 choice of reacting atoms it relaxed 80 poses with the bonds half made, tried to climb from 5 of them to saddles, and drove the bonds from 26 other starts, and found 0 paths. A path, or another reaction altogether, may exist. Beside those counts, a second search from 25 new starts, with another learned potential, offered DFT no further path. Paths that begin after some other reaction were refused. That was so for 3 of the first search's tries, so another reaction may come first. Products with no other broken bond were also sought from every side of the bond. In a further try DFT led the etchant to the bond along 5 open lines, which PET-MAD had helped to choose. On a line, one of the etchant's atoms was held near points 0.2 Å apart while the rest relaxed roughly, and was then let go. Saddles were sought freely from the humps of any line that ended as asked. Of 5 starts, 1 gave the step's new bonds with no other change, and 4 took the etchant to another atom or bond. On 1 line of the former, the saddle that was found led elsewhere. That gave no whole path that could be used.", "zero_point_terms": "They are harmonic, from the vibrations of 9 atoms at and around the reacting bonds, with all the others held.", "warnings": "The optimiser's points go through the program's interface for dynamics, which can warn of a trajectory's energy whenever the search jumps to an unrelated structure. A real change of electronic state at a given structure shows against its single point, and is then listed as a doubt."}, "known_errors": ["For five abstractions of H from silanes and germane by H or Br atoms in the gas, whose measured activation energies are 0.03 to 0.22 eV, r²SCAN+rVV10 and HSE06-D3(BJ) gave no barrier, and CCSD(T) on r²SCAN+rVV10's paths was 67% too low, so all missed our mark. The highest step of one atom's removal didn't predict the measured activation energies of eight whole etches of Si and SiO₂, and missed our mark. Three of those, all by halogens or their atoms, had a stage for which no path to a stable product was found, and the other five were off by 0.8 eV on average (about 80%).", "In a random 44 steps with a whole barrier, a harder search from another seed moved that by a mean 0.04 eV (3%), and lowered no highest saddle by over 0.05 eV, but in two it found only a barrier 0.3 or 0.5 eV (5 or 48%) higher. Of eight with a partial or stray path, it lowered one by 1.05 eV (75% of those barriers' mean). Of 11 with no barrier, it gave a saddle in one. ", "Energies are electronic ones, extrapolated to no smearing, with no zero-point, thermal or entropy terms and no spin–orbit coupling. They hold for this slab and coverage, and the slab's size wasn't varied for this case.", "So the lack of a path doesn't show that this step is hard."], "doubts": ["Semilocal DFT spreads an unpaired electron too widely, which usually lowers a radical's barriers, and can remove them.", "The alloy is one random arrangement, with each layer half Ge and every dimer Si–Ge, whereas Ge gathers at a real face.", "Some of these results are doubtful; see the notes after them."], "reacting_bonds": {"mechanism_searched": "The radical binds to the reacting Ge atom, and the bond parts. An attack on the bond's other atom is another step.", "where_the_product's_search_began": "directly", "bonds_to_form": ["Ge50–H81"], "bonds_to_break": ["Ge50–Si53"]}, "values": [{"quantity": "barrier", "definition": "No path was found.", "eV": null}, {"quantity": "reaction energy, with further reactions", "definition": "The energy of the surface after the step less that of the reactants apart. It's negative where the step releases energy. It isn't that of the equation as written, since other bonds have changed too (in the surface after the step, Ge50–Cl74 parted).", "eV": {"r²SCAN+rVV10": -1.56, "HSE06-D3(BJ)": -1.45, "rev-vdW-DF2": -1.58, "RPBE": -1.05}, "agreement": "The slab's 3 methods with dispersion agree on the sign, and span 0.13 eV, or 8% of r²SCAN+rVV10's value. RPBE, without dispersion, has the same sign as r²SCAN+rVV10.", "zero_point_term_to_add_eV": {"r²SCAN+rVV10": 0.19}}, {"quantity": "reaction energy to the lowest product found", "definition": "The same equation's energy, to the lowest product found, which DFT reached at the end of one of the further try's lines. No path to that product is given. This case's series take this value. Its route or site: directly. In it Ge50 is bonded to H81, Cl74, Si47 and Si42; Si53 is bonded to Cl77, Ge46 and Ge45; H81 is bonded to Ge50.", "eV": {"r²SCAN+rVV10": -1.15, "HSE06-D3(BJ)": -1.09, "rev-vdW-DF2": -1.23, "RPBE": -0.84}, "agreement": "The slab's 3 methods with dispersion agree on the sign, and span 0.14 eV, or 12% of r²SCAN+rVV10's value. RPBE, without dispersion, has the same sign as r²SCAN+rVV10."}], "states": {"about": "All of these are r²SCAN+rVV10's, unless a key names another method. An atom's number is its place in the cell, and a bonded neighbour is any atom within about 1.3 times the sum of the covalent radii, which at a saddle can be a mere contact. Energies count from the surface before the step, with any arriving gas far away. Stiff vibrations are the harmonic ones above 1300 cm⁻¹, of the atoms around the reacting bonds alone. Bader's charges are left out where their basins were doubtful, and on a slab with covalent bonds between like atoms, where their signs can mislead. Löwdin's are on another scale, and are too positive by the electrons that their orbitals miss, as their mean shows. Atoms' moments are Hirshfeld's. A slab's gap and edges are those of the whole thin slab at its k-points, surface states and underside included, so they aren't the material's own. Those points omit Γ, so they can overstate even the slab's gap, and serve only to compare states. The dipole is the whole cell's, and is positive where its positive end is on top.", "in_order": [{"state": "the surface before the step", "is": "a minimum", "lengths_Å": {"Ge50–Si53": 2.46}, "bonded_neighbours_Å": {"Ge50": "Cl74 2.16, Si47 2.40, Si42 2.41, Si53 2.46", "Si53": "Cl77 2.04, Ge46 2.38, Ge45 2.39, Ge50 2.46"}, "loewdin_charges_e": {"Ge50": 0.25, "Si53": 0.45, "mean of all atoms": 0.04}, "gap_eV": {"r²SCAN+rVV10": 1.48, "HSE06-D3(BJ)": 1.89}, "band_edges_from_the_vacuum_eV": {"r²SCAN+rVV10": {"highest_filled": -6.31, "lowest_empty": -4.84}, "HSE06-D3(BJ)": {"highest_filled": -6.61, "lowest_empty": -4.72}}, "dipole_e_Å": -0.9}, {"state": "the arriving gas", "is": "an atom of H", "bonded_neighbours_Å": {"H81": "none"}, "loewdin_charges_e": {"H81": 0.0, "mean of all atoms": 0.0}, "moments_muB": {"molecule": 1.0, "H81": 1.0}}, {"state": "the surface after the step", "is": "a minimum", "energy_eV": -1.56, "lengths_Å": {"Ge50–H81": 1.52, "Ge50–Si53": 4.34}, "stiff_vibrations_per_cm": [2116], "bonded_neighbours_Å": {"Ge50": "H81 1.52, Si47 2.36, Si42 2.37", "Si53": "Cl77 2.04, Cl74 2.06, Ge46 2.37, Ge45 2.37", "H81": "Ge50 1.52"}, "loewdin_charges_e": {"Ge50": 0.08, "Si53": 0.71, "H81": 0.02, "mean of all atoms": 0.04}, "moments_muB": {"cell": 1.0, "Ge50": 0.51}, "gap_eV": {"r²SCAN+rVV10": 0.92, "HSE06-D3(BJ)": 1.27}, "band_edges_from_the_vacuum_eV": {"r²SCAN+rVV10": {"highest_filled": -5.77, "lowest_empty": -4.85}, "HSE06-D3(BJ)": {"highest_filled": -5.98, "lowest_empty": -4.72}}, "dipole_e_Å": -0.78, "other_bonds_since_the_reactants": "Si53–Cl74 formed, and Ge50–Cl74 parted"}]}, "structures": {"about": "Positions in Å of the reacting groups and the atoms that hold them, with the vacuum along +z. The minima and saddles are r²SCAN+rVV10's. The slab is periodic in its plane, so two bonded atoms may be printed a cell apart.", "the surface before the step": "Si42 6.97 6.85 13.85; Ge45 9.65 4.23 13.86; Ge46 12.36 6.96 13.92; Si47 9.77 9.63 13.89; Ge50 8.81 7.78 15.09; Si53 10.55 6.04 15.15; Cl74 8.26 8.31 17.11; Cl77 11.01 5.54 17.07", "the surface after the step": "Si42 6.93 6.88 13.85; Ge45 9.66 4.20 13.83; Ge46 12.38 6.96 13.91; Si47 9.73 9.67 13.91; Ge50 7.95 8.64 15.06; Si53 11.00 5.57 15.23; Cl74 9.88 6.59 16.62; Cl77 12.21 4.34 16.34; H81 7.90 8.64 16.58"}, "notes_on_the_results": {"doubts": ["By the surface after the step, Ge50–Cl74 parted too. The equation doesn't show that, and the energies include it."]}, "run_times": ["search for the step's paths with the learned potential PET-MAD and D3(BJ), 2 runs (81 atoms): 1,131 to 3,332 s each on 16 vCPUs (AMD EPYC).", "starts for a second search with the learned potential PET-MAD and D3(BJ), 2 runs (81 atoms): 72 to 157 s each on 8 vCPUs (AMD EPYC, Intel Xeon).", "searches for saddles and their ends with a learned potential, and not DFT, 2 runs (81 atoms): 37 to 101 s each on one shared H100.", "search for the lowest product with the learned potential PET-MAD and D3(BJ) (81 atoms): 161 s on 16 vCPUs (AMD EPYC).", "r²SCAN+rVV10 relaxation, with the learned potential PET-MAD choosing the steps, 8 runs (80 to 81 atoms): 36 to 879 s each on 16 vCPUs (AMD EPYC, Intel Xeon).", "r²SCAN+rVV10 single point, with a search for lower electronic states, 10 runs (80 to 81 atoms): 76 to 714 s each on 16 vCPUs (AMD EPYC, Intel Xeon).", "r²SCAN+rVV10 relaxation of a molecule in the DFT code, with the learned potential PET-MAD choosing the steps (1 atoms): 36 s on 8 vCPUs (AMD EPYC).", "r²SCAN+rVV10 single point of a molecule in the DFT code, with a search for lower electronic states (1 atoms): 39 s on 8 vCPUs (AMD EPYC).", "rev-vdW-DF2 single point of a molecule in the DFT code, with a search for lower electronic states (1 atoms): 11 s on 8 vCPUs (AMD EPYC).", "RPBE single point of a molecule in the DFT code, with a search for lower electronic states (1 atoms): 8 s on 8 vCPUs (AMD EPYC).", "HSE06-D3(BJ) single point of a molecule in the DFT code, with a search for lower electronic states (1 atoms): 8 s on 8 vCPUs (AMD EPYC).", "rev-vdW-DF2 single point, with a search for lower electronic states, 4 runs (80 to 81 atoms): 83 to 1,620 s each on 16 vCPUs (AMD EPYC, Intel Xeon).", "RPBE single point, with a search for lower electronic states, 4 runs (80 to 81 atoms): 56 to 107 s each on 16 vCPUs (AMD EPYC, Intel Xeon).", "HSE06-D3(BJ) single point, with a search for lower electronic states (80 atoms): 16 s on one H200.", "HSE06-D3(BJ) single point, with a search for lower electronic states, 3 runs (81 atoms): 599 to 839 s each on 16 vCPUs (AMD EPYC, AMD EPYC 9755, Intel Xeon).", "r²SCAN+rVV10 force constants by finite differences in the DFT code, 4 runs (80 to 81 atoms): 425 to 1,510 s each on 16 vCPUs (AMD EPYC, Intel Xeon).", "r²SCAN+rVV10 force constants by finite differences in the DFT code (1 atoms): 29 s on 8 vCPUs (AMD EPYC).", "single points on a second search's paths with the learned potential PET-MAD and D3(BJ) (81 atoms): 20 s on 4 vCPUs (Intel Xeon).", "r²SCAN+rVV10 search for saddles and their ends in the DFT code, with the learned potential PET-MAD choosing the steps (81 atoms): 1,907 s on 16 vCPUs (AMD EPYC).", "single points of a molecule or a capped cluster in HSE06-D3(BJ), ωB97M-V, r²SCAN+rVV10, in a triple-zeta basis, in the DFT code, 3 runs (1 to 26 atoms): 4 to 212 s each on 8 vCPUs (AMD EPYC, Intel Xeon).", "search for open lines to the bond with the learned potential PET-MAD and D3(BJ) (81 atoms): 235 s on 16 vCPUs (AMD EPYC).", "r²SCAN+rVV10 search for a direct attack in the DFT code, with the learned potential PET-MAD choosing the steps, 5 runs (81 atoms): 1,669 to 3,787 s each on 16 vCPUs (Intel Xeon).", "search for an intact product with the learned potential PET-MAD and D3(BJ) (81 atoms): 227 s on 16 vCPUs (AMD EPYC)."]}